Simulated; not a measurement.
{"formula": "FeVO4·H2O", "space_group": "P-1", "property": "phonon spectrum", "method": {"name": "harmonic phonons by finite displacements in r²SCAN+U", "program": "The DFT code for the forces and phonopy 4.13 for the interpolation, with our own scripts for the force constants and sums", "known_error": "In our tests of r²SCAN on magnetic insulators, mostly with a U, the highest optical frequency at Γ, without any longitudinal shift, was typically 1% from the measured one and at worst 35% (17 crystals), and the entropy, which lacks the spins' part, up to 22% too low (4)."}, "notes": ["The force constants are from frozen waves at 8 distinct wavevectors, on a superlattice that is at least 10 Å across.", "The LO–TO splitting is from Born charges and ε∞ found by perturbation theory with PBEsol+U, on the crystal as relaxed in PBEsol+U, with a U of 3.5 eV on Fe and 2.4 eV on V, so the longitudinal modes and the highest frequency are less sure than the rest.", "The optical frequencies at Γ are without the shift of the longitudinal modes.", "The sums over the modes are given whether or not the crystal survives to each temperature, and leave out anharmonicity, thermal expansion and the spins' part.", "An instability between the calculated wavevectors could be missed, as could a weak one to a uniform strain.", "The Debye temperature is that of a Debye spectrum with the same mean frequency, and can lie far from the usual one, which rests on the sound waves.", "The dispersion's lines are in the reciprocal axes of the conventional cell, and run from Γ up to the wave that doubles the primitive cell. A point with * is interpolated, which is least sure for the lowest branches, and can make a real mode imaginary. At ζ = 0 the longitudinal modes have their shift for that direction.", "Wavevectors q are in the reciprocal axes of the conventional cell.", "The remaining notes are on the crystal's structure and ground state.", "In our tests on oxides, the gap in r²SCAN with a U missed measured ones by 0.5 eV on average, and was about as often too wide as too narrow.", "r²SCAN+U can choose the wrong magnetic order, or give one to a crystal that really has none."], "structure": {"cell": {"a": 5.478, "b": 5.654, "c": 6.654, "alpha": 100.65, "beta": 95.08, "gamma": 107.22}, "sites": [["Fe", "2i", 0.1354, 0.2206, 0.2006], ["V", "2i", 0.2407, 0.3772, 0.7454], ["O", "2i", 0.1192, 0.2631, 0.4956], ["O", "2i", 0.1237, 0.1365, 0.8811], ["O", "2i", 0.1456, 0.6334, 0.8353], ["O", "2i", 0.4095, 0.0344, 0.237], ["O", "2i", 0.4276, 0.5294, 0.2221], ["H", "2i", 0.3709, 0.8507, 0.2063], ["H", "2i", 0.4206, 0.8892, 0.8003]], "relaxed_in": "r²SCAN+U (U = 2.5 eV on Fe and 1 eV on V)", "starting_structure": "a measured one from the Crystallography Open Database"}, "values": {"has_imaginary_modes": false, "highest_frequency_cm-1": 3590, "optical_frequencies_at_gamma_cm-1": [99, 111, 117, 133, 150, 160, 173, 178, 188, 200, 217, 232, 243, 246, 263, 284, 304, 306, 317, 327, 331, 346, 347, 351, 376, 382, 391, 397, 406, 416, 460, 466, 476, 538, 621, 662, 720, 751, 760, 779, 794, 826, 878, 926, 932, 1619, 1619, 3454, 3456, 3562, 3564], "highest_longitudinal_frequency_at_gamma_cm-1": 3590, "frequencies_at_zone_boundary_cm-1": {"q = (0, 0, 1/2)": [61, 70, 71, 89, 105, 143, 146, 151, 167, 176, 196, 201, 210, 214, 234, 244, 251, 254, 281, 307, 315, 316, 326, 340, 344, 345, 360, 368, 375, 384, 410, 414, 434, 460, 476, 512, 538, 627, 692, 719, 756, 759, 785, 793, 828, 884, 926, 1027, 1618, 1620, 3452, 3458, 3562, 3563], "q = (1/2, 0, 0)": [70, 85, 104, 115, 125, 138, 159, 167, 168, 174, 194, 199, 200, 220, 238, 252, 257, 270, 276, 276, 286, 310, 317, 324, 337, 347, 358, 365, 384, 385, 416, 426, 434, 451, 480, 481, 538, 626, 695, 734, 756, 757, 792, 818, 880, 903, 933, 944, 1620, 1620, 3455, 3468, 3563, 3564], "q = (1/2, 1/2, 0)": [83, 87, 99, 117, 122, 137, 145, 156, 173, 174, 197, 204, 211, 221, 233, 242, 246, 258, 288, 289, 296, 304, 312, 328, 332, 351, 357, 372, 375, 383, 403, 414, 434, 458, 468, 489, 545, 630, 687, 736, 753, 763, 801, 805, 864, 903, 928, 935, 1629, 1633, 3456, 3457, 3567, 3572], "q = (0, 1/2, 0)": [87, 92, 97, 116, 123, 138, 138, 156, 175, 179, 191, 204, 210, 222, 226, 240, 263, 267, 293, 299, 301, 306, 307, 323, 335, 340, 366, 369, 384, 390, 397, 425, 448, 449, 465, 477, 538, 631, 743, 754, 754, 763, 772, 780, 811, 908, 934, 967, 1620, 1624, 3455, 3457, 3570, 3580], "q = (1/2, 0, 1/2)": [91, 103, 114, 120, 131, 143, 158, 160, 176, 186, 194, 196, 211, 211, 220, 249, 257, 261, 280, 281, 301, 307, 316, 322, 348, 354, 354, 357, 390, 392, 424, 429, 434, 449, 474, 500, 523, 620, 692, 734, 756, 760, 788, 806, 862, 886, 952, 973, 1620, 1620, 3455, 3464, 3563, 3564], "q = (0, 1/2, 1/2)": [94, 99, 106, 107, 118, 122, 159, 169, 177, 195, 198, 207, 209, 220, 225, 255, 261, 268, 276, 290, 302, 304, 310, 330, 339, 347, 362, 374, 395, 399, 424, 424, 433, 436, 470, 482, 522, 638, 692, 751, 752, 764, 781, 799, 844, 891, 952, 967, 1619, 1623, 3451, 3460, 3572, 3573], "q = (1/2, 1/2, 1/2)": [95, 95, 116, 123, 133, 145, 149, 160, 171, 188, 198, 212, 216, 217, 233, 238, 256, 262, 264, 291, 300, 304, 308, 335, 339, 348, 351, 360, 384, 388, 399, 426, 430, 465, 482, 489, 531, 635, 692, 733, 755, 755, 796, 808, 860, 869, 933, 974, 1628, 1632, 3452, 3461, 3569, 3569]}, "dispersion_cm-1": {"(ζ, 0, 0)": {"ζ = 0": [0, 0, 0, 99, 111, 117, 133, 150, 160, 173, 183, 188, 200, 221, 232, 243, 263, 269, 284, 304, 306, 317, 331, 343, 346, 349, 351, 376, 383, 391, 397, 416, 417, 462, 476, 494, 547, 621, 677, 720, 751, 772, 794, 826, 866, 895, 926, 947, 1619, 1619, 3454, 3474, 3562, 3564], "ζ = 1/4*": [39, 56, 83, 117, 126, 127, 147, 148, 169, 171, 177, 186, 203, 222, 237, 249, 258, 267, 280, 295, 301, 310, 319, 331, 340, 352, 363, 371, 376, 389, 406, 418, 432, 464, 470, 487, 543, 624, 685, 729, 754, 765, 791, 823, 874, 899, 930, 945, 1619, 1620, 3454, 3471, 3562, 3564], "ζ = 1/2": [70, 85, 104, 115, 125, 138, 159, 167, 168, 174, 194, 199, 200, 220, 238, 252, 257, 270, 276, 276, 286, 310, 317, 324, 337, 347, 358, 365, 384, 385, 416, 426, 434, 451, 480, 481, 538, 626, 695, 734, 756, 757, 792, 818, 880, 903, 933, 944, 1620, 1620, 3455, 3468, 3563, 3564]}, "(0, ζ, 0)": {"ζ = 0": [0, 0, 0, 99, 111, 117, 133, 150, 160, 173, 184, 188, 200, 218, 241, 243, 253, 263, 285, 304, 309, 318, 331, 333, 346, 351, 370, 376, 383, 391, 397, 406, 416, 462, 476, 484, 550, 621, 720, 732, 751, 769, 780, 794, 826, 908, 926, 961, 1619, 1627, 3454, 3459, 3564, 3588], "ζ = 1/4*": [52, 56, 97, 111, 123, 125, 137, 145, 164, 174, 185, 189, 204, 219, 236, 252, 254, 260, 289, 301, 308, 314, 322, 334, 339, 349, 360, 371, 384, 389, 394, 414, 432, 458, 467, 486, 544, 626, 732, 739, 756, 770, 775, 786, 819, 908, 930, 964, 1619, 1626, 3454, 3459, 3566, 3585], "ζ = 1/2": [87, 92, 97, 116, 123, 138, 138, 156, 175, 179, 191, 204, 210, 222, 226, 240, 263, 267, 293, 299, 301, 306, 307, 323, 335, 340, 366, 369, 384, 390, 397, 425, 448, 449, 465, 477, 538, 631, 743, 754, 754, 763, 772, 780, 811, 908, 934, 967, 1620, 1624, 3455, 3457, 3570, 3580]}, "(0, 0, ζ)": {"ζ = 0": [0, 0, 0, 99, 111, 117, 134, 150, 160, 173, 182, 188, 208, 217, 234, 243, 246, 263, 298, 304, 312, 327, 331, 345, 346, 350, 351, 376, 388, 391, 397, 414, 416, 463, 476, 512, 545, 621, 692, 720, 751, 763, 783, 794, 826, 881, 926, 1021, 1619, 1619, 3454, 3456, 3562, 3564], "ζ = 1/4*": [36, 40, 70, 98, 111, 121, 137, 150, 167, 176, 184, 194, 209, 216, 234, 243, 248, 259, 293, 301, 318, 320, 328, 337, 342, 353, 361, 369, 383, 386, 406, 413, 425, 459, 479, 514, 540, 624, 692, 720, 752, 762, 784, 794, 827, 883, 926, 1024, 1619, 1620, 3453, 3457, 3562, 3563], "ζ = 1/2": [61, 70, 71, 89, 105, 143, 146, 151, 167, 176, 196, 201, 210, 214, 234, 244, 251, 254, 281, 307, 315, 316, 326, 340, 344, 345, 360, 368, 375, 384, 410, 414, 434, 460, 476, 512, 538, 627, 692, 719, 756, 759, 785, 793, 828, 884, 926, 1027, 1618, 1620, 3452, 3458, 3562, 3563]}}, "density_of_states": {"bin_width_cm-1": 200, "percent_of_modes": [22, 34, 13, 11, 9, 0, 0, 0, 4, 0, 0, 0, 0, 0, 0, 0, 0, 7]}, "mean_frequency_cm-1": 675, "mean_frequency_by_element_cm-1": {"Fe": 238, "V": 418, "O": 426, "H": 1643}, "debye_temperature_of_the_mean_frequency_K": 1295, "widest_gap_cm-1": 1818, "branch_groups": [{"branches": 37, "range_cm-1": [0, 571], "kinetic_energy_percent": {"O": 63, "Fe": 16, "V": 11}}, {"branches": 1, "range_cm-1": [620, 638], "kinetic_energy_percent": {"H": 88}}, {"branches": 10, "range_cm-1": [662, 1027], "kinetic_energy_percent": {"O": 61, "H": 19, "V": 19}}, {"branches": 2, "range_cm-1": [1617, 1633], "kinetic_energy_percent": {"H": 93}}, {"branches": 2, "range_cm-1": [3451, 3474], "kinetic_energy_percent": {"H": 95}}, {"branches": 2, "range_cm-1": [3562, 3590], "kinetic_energy_percent": {"H": 93}}], "zero_point_energy_meV_per_atom": 125.5, "vibrational_free_energy_meV_per_atom": {"50 K": 125, "100 K": 124, "200 K": 117, "298 K": 104, "600 K": 32, "1000 K": -113}, "vibrational_entropy_J_per_K_mol_atoms": {"50 K": 0.8, "100 K": 3.6, "200 K": 10.2, "298 K": 16.0, "600 K": 29.0, "1000 K": 39.9}, "isochoric_heat_capacity_J_per_K_mol_atoms": {"50 K": 2.1, "100 K": 6.4, "200 K": 12.7, "298 K": 16.2, "600 K": 20.5, "1000 K": 22.3}, "isochoric_specific_heat_at_298_K_J_per_g_K": 0.771, "mean_on_site_force_constant_N_per_m": {"Fe": 235, "V": 769, "O": 309, "H": 265}, "rms_displacement_along_one_axis_at_298_K_Å": {"Fe": 0.078, "V": 0.072, "O": 0.106, "H": 0.19}, "rms_displacement_along_one_axis_at_0_K_Å": {"Fe": 0.041, "V": 0.038, "O": 0.064, "H": 0.151}, "rms_displacement_by_axis_at_298_K_Å": {"Fe": {"a": 0.078, "b": 0.079, "c": 0.078}, "V": {"a": 0.074, "b": 0.07, "c": 0.072}, "O": {"a": 0.103, "b": 0.099, "c": 0.116}, "H": {"a": 0.15, "b": 0.153, "c": 0.25}}}, "ground_state": {"method": "r²SCAN+U", "program": "dft", "energy_above_hull_meV_per_atom": 0, "magnetic_order": "antiferromagnetic"}, "notes_on_the_results": {"notes": ["The zone's boundary is listed only where a wave doubles the cell. The softest mode there has 43% of its kinetic energy on O, 33% on Fe and 22% on V.", "The forces are those of its calculated antiferromagnetic order at 0 K."]}, "run_times": {"this_property": ["r²SCAN+U single point, 244 runs (spin-polarised): from 16 s (36 atoms, 48 k-points) to 1.8 min (72 atoms, 24 k-points) on 16 vCPUs, summing to 2.4 h.", "PBEsol+U single point, 2 runs (36 atoms, spin-polarised): 10 s (32 k-points) and 30 s (120 k-points) on 16 vCPUs (AMD EPYC).", "PBEsol+U relaxation (36 atoms, 32 k-points, spin-polarised, 7 steps): 31 s on 16 vCPUs (AMD EPYC).", "PBEsol+U single point with band energies, 2 runs (36 atoms, 120 k-points, spin-polarised): 37 s (bands at 53 k-points) and 43 s (bands at 108 k-points) on 16 vCPUs (AMD EPYC).", "PBEsol+U DFPT permittivity and Born charges with their ground state (36 atoms, 40 k-points, further k-points of its own for the field's response, spin-polarised): 67 s on 16 vCPUs (AMD EPYC).", "phonopy, phonon spectrum and thermal properties from given force constants (18 atoms): 9 s on 4 vCPUs (AMD EPYC).", "phonopy, phonon density of states from given force constants (18 atoms): 4 s on 4 vCPUs (AMD EPYC).", "phonopy, phonon dispersion from given force constants (18 atoms): 2 s on 4 vCPUs (AMD EPYC).", "Together these used 39 vCPU-hours."]}}